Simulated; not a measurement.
{"film": "amorphous In–Ga oxide (In:Ga = 2:1)", "defect": "one H in an oxygen vacancy", "method": "Plane-wave PAW DFT in VASP 6.6.1, with the potentials In_d, Ga_d_GW, Zn, O and H, at 450 eV, in a periodic amorphous cell of about 72 metal atoms, made self-consistent at the one k-point (¼, ¼, ¼). Each run begins with a rough one in PBEsol, which in a charged cell gives a BRMIX warning, as it starts from neutral atoms. Every run is a single point at a structure that r²SCAN relaxed in our DFT code, in a cell that a learned potential had quenched. A defect's structure is a minimum from a search about one site. It needn't be the lowest there, nor its charge the stable one. The cell has one defect for about 100 O, and a uniform background cancels any charge. Its O are matched to the perfect film's by the least movement, which also names any vacant site, and a distance from the defect is from the nearest of that site and its H. r²SCAN and LAK are meta-GGAs, and HSE06 is a screened hybrid. A shift is a core electron's binding energy, as XPS sees it, less its element's mean in the perfect cell. An initial-state shift has no hole, and is that of the depth of r²SCAN's 1s level, for the metals too. A shift with the hole comes from the cost in total energy of taking an electron from one atom's O 1s, In 3d, Ga 2p or Zn 2p shell and out of the cell, while the valence electrons relax, without spin, and the atoms and the other core electrons are held. That cost less the 1s level's depth is set against its mean over eight O, or two atoms of that metal, drawn at random from the perfect cell, and the difference is added to the initial-state shift. A defect's cell is aligned with the perfect one on the levels of the half of the atoms that lie furthest from the defect. The atoms described are any hydroxyl's O, the nearest metal to any H on metal and, where electrons are trapped, the nearby metal or pair of metals whose spheres gain most s electrons in r²SCAN. Beside an H, those must also match the metals that hold the electrons in our DFT code. If that leaves no O or no metal, the most changed one is added, which is that within 4 Å whose 1s level the defect moves most, up or down. In, Ga and Zn count as bonded to O within 2.65, 2.35 and 2.5 Å, and to H within 2.45, 2.2 and 2.25, and H to O within 1.3.", "film's_making": "The film is modelled by 8 cubic, periodic and stoichiometric cells of 180 atoms, with no surface and no hydrogen of their own. A learned potential cooled each from a melt, at 10 K/ps from 1,900 to 700 K, at no pressure. r²SCAN relaxed the cells to zero pressure, though a cube keeps a shear stress of about 1 GPa, and aged them: it put a vacancy (neutral, and +2) or a proton at each O, or a hydride beside each metal atom, relaxed, undid that and relaxed again, and kept any form that was over 0.04 eV lower with no O–O or metal–metal bond. A wider search can still find lower ones. A sputtered or ALD film isn't made so, and its structure may differ.", "known_errors": "An initial-state shift can have the wrong sign beside a defect: in our first 450 or so defects, r²SCAN's hole added 0.4 to 1.0 eV at a hydroxyl, and took 0.3 to 1.0 eV from a metal with trapped electrons, 0.2 ± 0.1 from a hydride's metal and 0.1 ± 0.2 from an O beside a vacancy. Beside a charged defect that was alone, with no free carriers, the shifts would be roughly 0.2 eV higher for each positive charge and lower for each negative one, which can be 100% of them, and that isn't added. The few drawn atoms leave the zero of the shifts with a hole unsure by about 0.04 eV, or 8% of a shift of 0.5 eV. In five defects' cells, a cutoff of 600 eV or four k-points moved r²SCAN's shifts by at most 0.01 eV, or 2% of their mean size. Between gases, such shifts were within about 5% of those of PySCF with all electrons, though each metal had only two or three gases. No larger cell was tried, and no second code has repeated a film.", "lab_check": "Against hydroxyls' measured O 1s shifts in eight crystalline hydroxides and oxyhydroxides, r²SCAN's were 14% (0.16 eV) off on average, mostly too small, which passes our bar of 25%. LAK's and HSE06's were 12% off. In amorphous InGaZnO₄, ZnGa₂O₄ and ZnAl₂O₄, seven separations of O 1s from a metal's line, less the same in that metal's own oxide, were 92% (0.23 eV) off in r²SCAN, which misses that bar, though the sources themselves scatter by 0.1 to 0.3 eV. The shifts of metal–metal bonds in GaSe and InSe had the right sign and were 33% too small, but are too few for a test. No shift at a vacancy or a hydride was checked.", "series": "XPS shifts: single H atoms in oxygen vacancies in amorphous In–Ga oxide (In:Ga = 2:1)", "cell": {"name": "cell 6, site 120", "atoms_with_no_defect": "In48 Ga24 O108", "side_Å": 13.28, "film's_density_g/cm³": 6.44}, "charge": "+1", "hydrogen_is": "H on metal", "metals_about_the_vacant_site_in_the_perfect_film": "In2Ga", "atoms_within_4_Å_of_the_defect_or_described_below,_by_their_numbers_in_this_cell,_xyz_in_Å": "the vacant site: 0.14 -0.18 0.09; H 179: 0.00 0.00 0.00; Ga 71: -1.72 -0.80 -0.12; In 27: -0.09 1.95 0.04; In 26: 1.02 -1.06 1.94; O 165: -0.90 -1.96 1.29; O 164: -2.12 1.10 -0.62; O 119: 2.70 -0.78 0.72; O 118: 0.09 0.56 2.91; O 114: 1.72 2.13 1.14; O 97: -1.70 -1.93 -1.62; O 140: -0.78 0.46 -3.22; In 23: 3.26 1.16 0.19; O 88: 0.55 2.96 -1.58; O 117: -3.26 -0.80 0.92; O 80: -1.11 3.03 1.49; In 42: -0.26 -1.51 -3.23; In 4: -1.68 1.62 2.95; O 176: 3.18 1.20 -1.93", "about_this_form": ["The film doesn't go back once this defect is undone, so its changes include a lasting rearrangement."], "atoms": [{"line": "O 1s of atom 119", "is": "the most changed O within 4 Å", "neighbours_(and_how_many_O_each_metal_has)": "In at 2.09 Å (5 O), In at 2.10 Å (5 O), In at 2.23 Å (6 O)", "from_the_defect_Å": 2.7, "in_the_perfect_film": "Ga at 1.93 Å (4 O), In at 2.11 Å (5 O), In at 2.28 Å (6 O), In at 2.44 Å (6 O)", "moved_from_there_Å": 0.73, "initial-state_shift_in_r²SCAN_eV": -0.1, "of_which_the_change_from_the_perfect_film_eV": -0.69, "shift_with_the_hole_eV": {"r²SCAN": -0.25, "LAK": -0.25, "HSE06": -0.25}}, {"line": "Ga 2p of atom 71", "is": "the nearest metal to an H on metal", "neighbours": "O at 1.86, 1.88, 2.00 and 2.01 Å; H at 1.90 Å; nearest metal In at 3.17 Å", "from_the_defect_Å": 1.9, "in_the_perfect_film": "O at 1.87, 1.88, 1.89, 2.08 and 2.13 Å; nearest metal In at 3.16 Å", "moved_from_there_Å": 0.12, "initial-state_shift_in_r²SCAN_eV": 0.63, "of_which_the_change_from_the_perfect_film_eV": 0.49, "shift_with_the_hole_eV": {"r²SCAN": 0.45, "LAK": 0.47, "HSE06": 0.48}}], "other_atoms_within_4_Å": {"columns": "the atom (and its neighbours), its distance from the defect in Å, its initial-state shift in r²SCAN, and the change in that from the perfect film, in eV", "rows": ["In 27 (4 O and 1 H, was 5 O) 1.95 0.15 0.55", "In 26 (5 O and 1 H, was 6 O) 2.23 0.28 0.09", "O 165 (In3Ga) 2.38 0.48 0.48", "O 164 (In3Ga) 2.47 0.33 0.32", "O 118 (In3) 2.92 -0.02 0.06", "O 114 (In3) 2.97 -0.11 0.17", "O 97 (InGa2) 3.04 0.57 0.14", "O 140 (In3) 3.34 -0.20 0.14", "In 23 (5 O) 3.40 -0.12 -0.10", "O 88 (In3) 3.40 -0.53 0.11", "O 117 (In2Ga) 3.48 -0.01 0.07", "O 80 (In2Ga) 3.55 -0.02 0.08", "In 42 (5 O) 3.57 0.11 0.07", "In 4 (5 O) 3.76 -0.35 0.03", "O 176 (In2Ga) 3.90 0.23 -0.12"]}, "initial-state_shifts_in_r²SCAN_of_the_cell's_107_O": {"mean_change_from_the_perfect_film_of_the_11_within_4_Å_eV": 0.07, "greatest_eV": {"here": 0.91, "at_the_same_sites_in_the_perfect_film": 0.8}, "number_over_+0.8_eV": {"here": 1, "at_the_same_sites_in_the_perfect_film": 0}}, "rough_addition_to_the_shifts_beside_the_defect_if_it_were_alone,_with_no_background_or_free_carriers,_as_a_point_charge_in_the_film's_calculated_static_permittivity_eV": 0.17, "mean_seconds_for_one_hole_on_16_vCPUs,_with_the_last_two_starting_from_r²SCAN's_orbitals": {"the start in PBEsol": 230, "r²SCAN": 348, "LAK": 517, "HSE06": 1957}, "run_times": ["r²SCAN ground state, with core levels and field gradients, in VASP, 2 runs (180 atoms): 424 to 545 s each on 16 vCPUs (AMD EPYC, Intel Xeon).", "single points with a core hole in r²SCAN, then LAK, then HSE06, in VASP, 2 runs (180 atoms): 2,949 to 3,159 s each on 16 vCPUs (AMD EPYC, Intel Xeon).", "LAK ground state, with core levels and field gradients, in VASP (180 atoms): 866 s on 16 vCPUs (AMD EPYC).", "HSE06 ground state, with core levels and field gradients, in VASP (180 atoms): 2,981 s on 16 vCPUs (Intel Xeon)."]}